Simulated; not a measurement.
{"formula": "Tl4CdU3O12", "space_group": "Im-3m", "property": "electric field gradients and quadrupole couplings", "method": {"name": "r²SCAN", "program": "dft", "known_error": "In our tests on 74 crystals, 83 quadrupole couplings of various elements lay typically 10% from the measured ones, and within 25% four times in five, though small ones can be far off."}, "notes": ["The gradients are for atoms at rest. Vzz is the tensor's principal value of largest size. A coupling is the size of eQVzz/h, for the isotope's tabulated quadrupole moment Q (Stone, IAEA, INDC(NDS)-0833, 2021). A site's number counts its element's sites in the structure's order. The gradients are calculated with harder PAW data than usual, which can change the gradients at elements other than U by about a tenth.", "Spin–orbit coupling is left out, which can move the gradients at and beside Tl and U. In our tests it moved some heavy elements' by next to nothing, and Bi's in Bi₂Se₃ by over half.", "The remaining notes are on the crystal's structure and ground state.", "Where empty 5f levels set the gap, that in r²SCAN can be far narrower than a hybrid functional's, and we haven't tested it against measurement.", "With spin–orbit coupling a gap in r²SCAN is usually too narrow, so it needn't be nearer the real one than the gap without."], "structure": {"cell": {"a": 8.638}, "sites": [["Tl", "8c", 0.25, 0.25, 0.25], ["Cd", "2a", 0, 0, 0], ["U", "6b", 0, 0.5, 0.5], ["O", "12d", 0.25, 0, 0.5], ["O", "12e", 0.2733, 0, 0]], "relaxed_in": "r²SCAN", "starting_structure": "a calculated one from the Alexandria database"}, "values": {"sites": {"Tl": {"Vzz_1e21_V_per_m2": 2.5, "asymmetry": 0.0}, "Cd": {"Vzz_1e21_V_per_m2": 0.0}, "U": {"Vzz_1e21_V_per_m2": 28.2, "asymmetry": 0.0, "Vzz_axis": "along ⟨100⟩ (towards a neighbouring O)"}, "O1": {"Vzz_1e21_V_per_m2": 1.93, "asymmetry": 0.0, "isotope": "17O", "quadrupole_coupling_size_MHz": 1.2, "highest_NQR_line_MHz": 0.359}, "O2": {"Vzz_1e21_V_per_m2": 3.19, "asymmetry": 0.0, "isotope": "17O", "quadrupole_coupling_size_MHz": 1.98, "highest_NQR_line_MHz": 0.593}}}, "ground_state": {"method": "r²SCAN", "program": "dft", "energy_above_hull_meV_per_atom": 0, "magnetic_order": "none"}, "notes_on_the_results": {"notes": ["Among the atoms of U, Vzz lies along 3 different directions."]}, "run_times": {"this_property": ["r²SCAN single point with electric field gradients (20 atoms, 5×5×5 k-mesh, 800 eV cutoff): 21 s on 4 vCPUs (AMD EPYC)."]}}